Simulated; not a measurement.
{"formula": "Cr2FeNi", "space_group": "Cmm2", "property": "electric field gradients and quadrupole couplings", "method": {"name": "r²SCAN", "program": "our DFT code", "known_error": "In our tests on 74 crystals, none a known magnet or with a U, 83 quadrupole couplings lay typically 10% from the measured ones, but small ones can be far off, and in four salts with nearly degenerate d orbitals Fe's Mössbauer splittings were mostly 1.6 to 3 times too large."}, "notes": ["The gradients are for atoms at rest. Vzz is the tensor's principal value of largest size. A coupling is the size of eQVzz/h, for the isotope's tabulated quadrupole moment Q (Stone, IAEA, INDC(NDS)-0833, 2021). A site's number counts its element's sites in the structure's order.", "The gradient at Ni is less sure than the known error says. In our repeats of gradients over 0.3 × 10²¹ V/m² that passed our other checks, our DFT code's and VASP's sizes differed by over a quarter at 17 of 48 sites of Ni and 12 of 44 of Ir, against 4% of all others.", "The remaining notes are on the crystal's structure and ground state.", "r²SCAN puts the magnetic metals Cr, Fe and Co too low in energy beside many of their compounds, so one that has been made can seem unstable, most of all where that element is among its competing phases.", "r²SCAN can give a metal moments that are too large, or that the real one lacks, and can choose the wrong order."], "caution": "Some of these results are doubtful; see the notes after them.", "values": {"sites": {"Cr1": {"Vzz_1e21_V_per_m2": 1.67, "asymmetry": 0.86, "isotope": "53Cr", "quadrupole_coupling_size_MHz": 6.05, "highest_NQR_line_MHz": 3.38}, "Cr2": {"Vzz_1e21_V_per_m2": -2.18, "asymmetry": 0.38, "isotope": "53Cr", "quadrupole_coupling_size_MHz": 7.9, "highest_NQR_line_MHz": 4.04}, "Fe": {"Vzz_1e21_V_per_m2": 4.05, "asymmetry": 0.89}, "Ni": {"Vzz_1e21_V_per_m2": 1.6, "asymmetry": 0.42, "isotope": "61Ni", "quadrupole_coupling_size_MHz": 6.25, "highest_NQR_line_MHz": 3.22}}}, "structure": {"cell": {"a": 3.048, "b": 3.944, "c": 8.037}, "sites": [["Cr", "2a", 0, 0, 0], ["Cr", "2b", 0, 0.5, 0.2617], ["Fe", "2a", 0, 0, 0.5233], ["Ni", "2b", 0, 0.5, 0.755]], "relaxed_in": "r²SCAN", "starting_structure": "a calculated one from the Alexandria database"}, "ground_state": {"method": "r²SCAN", "program": "our DFT code", "energy_above_hull_meV_per_atom": 155, "magnetic_order": "ferrimagnetic"}, "notes_on_the_results": {"notes": ["By Löwdin's projections, Cr1's d orbitals hold 5.15 electrons, and dxy + dx²−y² − (dxz + dyz)/2 − dz² is −0.02, with z along the axis of Vzz; Cr2's d orbitals hold 5.16 electrons, and dxy + dx²−y² − (dxz + dyz)/2 − dz² is −0.05, with z along the axis of Vzz. These counts move charge from anions to cations, so they compare only between sites with like neighbours, and to about 0.03 electron. A positive imbalance makes Vzz more positive, but uneven p orbitals, which aren't counted, often outweigh it.", "At Fe and Ni, a coarser mesh of k-points may change the gradient by up to a quarter, or by 0.04 × 10²¹ V/m² where it is small.", "The gradients are those of the magnetic state, whose order, uneven filling of the orbitals or slight distortion can give a site a gradient or an asymmetry that the structure's symmetry forbids. Where it makes a site's atoms differ, the largest is given. Vzz runs from −1.53 to +1.67 at Cr1, from −2.18 to +1.55 at Cr2, from +3.01 to +4.05 at Fe and from +0.66 to +1.60 at Ni. An NQR line leaves out the hyperfine field of that order, which would split it.", "Where the asymmetry is near 1, Vzz's sign and axis say little.", "The remaining notes are on the crystal's structure and ground state.", "In its magnetic order, a distortion shifts atoms by up to 0.04 Å, which is averaged out in the structure that is given."]}, "run_times": {"this_property": ["Our DFT code, r²SCAN single point with electric field gradients (8 atoms, 4,480 k-points, spin-polarised): 3.9 min on 16 vCPUs (Intel Xeon).", "Our DFT code, r²SCAN single point with electric field gradients (8 atoms, 2,160 k-points, spin-polarised): 22 min on 4 vCPUs (Intel Xeon).", "Our DFT code, r²SCAN single point (8 atoms, 1,024 k-points, spin-polarised): 5.8 min on 4 vCPUs (Intel Xeon).", "Together these used 2.9 vCPU-hours."]}}